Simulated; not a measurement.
{"formula": "Sc5Pd2Pt", "space_group": "I4/mcm", "property": "relaxed structure and formation energy", "method": {"name": "r²SCAN", "program": "dft", "known_error": "On alloys and other crystals with few anions or none in our tests, it missed measured formation enthalpies by 0.05 eV per atom and volumes by 1.5% on average. Its competing phases and elements may have used any of our builds. Put on one zero, their energies agreed within 0.13 meV per atom in nine of ten, but about one magnetic run in fifty ended in another state."}, "notes": ["A learned potential took the relaxation's first steps, and DFT finished it. No distortion of lower symmetry was looked for, except any that an order of spins or orbitals brings, so the crystal may be unstable against one.", "The values with spin–orbit coupling rest on a further run, with no atom moved and the spins started along c. All the others leave it out.", "The hull is built from a list of measured and predicted phases of these elements, in the same method. Most of those were relaxed by a learned potential and then loosely by DFT, which in a few left the potential's cell as it was.", "In our tests the cohesive energies of 22 transition metals missed by 0.4 eV per atom on average, and a compound carries its elements' errors in proportion.", "The states at the Fermi level are averaged over about 0.1 eV.", "A label such as Sc1 counts that element's sites, in the structure's order.", "The formation energy is relative to hcp Sc (ferromagnetic in r²SCAN, unlike the real metal; the moments lower that metal by about 40 meV per Sc atom), fcc Pd (ferromagnetic in r²SCAN, unlike the real metal; the moments lower that metal by about 10 meV per Pd atom) and fcc Pt.", "Our list of phases has no other structure of this formula, so none was compared."], "caution": "Some of these results are doubtful; see the notes after them.", "values": {"formation_energy_eV_per_atom": -0.803, "energy_above_hull_meV_per_atom": 65, "cohesive_energy_eV_per_atom": 5.06, "band_gap_eV": 0.0, "states_at_fermi_level_per_eV_per_atom": 1.03, "unenhanced_sommerfeld_coefficient_mJ_per_K2_per_mol_of_atoms": 2.42, "density_g_per_cm3": 6.57, "volume_Å3_per_atom": 20.0, "magnetic_order": "ferromagnetic", "kind_of_order_is_decided_in_this_method": false, "net_moment_μB_per_formula_unit": 0.46, "formation_energy_with_spin_orbit_eV_per_atom": -0.803, "band_gap_with_spin_orbit_eV": 0.0, "states_at_fermi_level_with_spin_orbit_per_eV_per_atom": 1.01, "dimensions_of_bonding": 3, "is_polar": false, "nearest_neighbours_Å": {"Pd–Pd": 2.62, "Sc–Pd": 2.64, "Sc–Pt": 2.87}, "neighbours": {"Sc1": "4 Pd at 2.64 Å, 8 Sc at 3.28 Å and 2 Pt at 3.47 Å", "Sc2": "3 Pd (1 at 2.81 and 2 at 2.97 Å), 2 Pt at 2.87 Å and 10 Sc at 3.13 to 3.58 Å", "Pd": "1 Pd at 2.62 Å and 8 Sc (2 at 2.64, 2 at 2.81 and 4 at 2.97 Å)", "Pt": "10 Sc (8 at 2.87 and 2 at 3.47 Å)"}, "lowest_mixture_of_other_formulas": [{"formula": "Sc2Pd", "space_group": "Fd-3m", "share_of_atoms": 0.375, "formation_energy_eV_per_atom": -0.662, "structure_is_from": "the Materials Project"}, {"formula": "Sc2Pt", "space_group": "Pnma", "share_of_atoms": 0.375, "formation_energy_eV_per_atom": -1.047, "structure_is_from": "the Materials Project"}, {"formula": "ScPd", "space_group": "Pm-3m", "share_of_atoms": 0.25, "formation_energy_eV_per_atom": -0.908, "structure_is_from": "the Materials Project"}], "energy_above_that_mixture_meV_per_atom": 65}, "structure": {"cell": {"a": 6.79, "c": 13.881}, "sites": [["Sc", "4c", 0, 0, 0], ["Sc", "16l", 0.1703, 0.6703, 0.1517], ["Pd", "8h", 0.3634, 0.8634, 0], ["Pt", "4a", 0, 0, 0.25]], "relaxed_in": "r²SCAN", "before_relaxation": {"source": "a calculated one from the Alexandria database", "space_group": "I4/mcm", "cell": {"a": 6.853, "c": 13.743}, "sites": [["Sc", "4c", 0, 0, 0], ["Sc", "16l", 0.1687, 0.6687, 0.1515], ["Pd", "8h", 0.3627, 0.8627, 0], ["Pt", "4a", 0, 0, 0.25]]}}, "notes_on_the_results": {"notes": ["Its moments are too faint for the states to be ranked, so the kind of order isn't decided.", "DFT often gives a metal weak moments that the real one lacks, so this one's may not be real."]}, "run_times": {"relaxation_and_ground_state": ["The learned potential PET-MAD, first guess at the structure, which DFT may not use (16 atoms): 8 s on 4 vCPUs (AMD EPYC).", "r²SCAN single point, 2 runs (16 atoms): 22 s (147 k-points, light settings) and 48 s (32 k-points, spin-polarised) on 4 vCPUs (Intel Xeon).", "r²SCAN single point, 9 runs (16 atoms, spin-polarised): from 11 s to 74 s (both of those: 147 k-points, light settings) on 16 vCPUs (Intel Xeon), summing to 4.5 min.", "r²SCAN relaxation (16 atoms, 147 k-points, spin-polarised, 6 steps): 46 s on 16 vCPUs (Intel Xeon).", "r²SCAN single point with band energies (16 atoms, 288 k-points, bands at 90 k-points, spin-polarised): 72 s on 16 vCPUs (Intel Xeon).", "r²SCAN single point with density of states (16 atoms, 75 k-points, 600-point k-mesh for the density of states, spin-polarised): 35 s on 16 vCPUs (Intel Xeon).", "r²SCAN+SOC single point with density of states (16 atoms, 75 k-points, 600-point k-mesh for the density of states): 77 s on 16 vCPUs (Intel Xeon).", "Together these used 2.3 vCPU-hours."]}}